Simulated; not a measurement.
{"formula": "Hf2Pt9Zn", "space_group": "P4/mmm", "property": "relaxed structure and formation energy", "method": {"name": "r²SCAN", "program": "our DFT code", "known_error": "On alloys and other crystals with few anions or none in our tests, it missed measured formation enthalpies by 0.05 eV per atom and volumes by 1.5% on average. Its competing phases and elements may have used any of our builds. Put on one zero, their energies agreed within 0.13 meV per atom in nine of ten, but about one magnetic run in fifty ended in another state."}, "notes": ["A learned potential took the relaxation's first steps, and DFT finished it. No distortion of lower symmetry was looked for, except any that an order of spins or orbitals brings, so the crystal may be unstable against one.", "The values with spin–orbit coupling rest on a further run, with no atom moved. All the others leave it out. In our tests on six compounds, our DFT code and VASP differed by 0.01 eV per atom on average in the coupling's effect on the formation energy.", "The hull is built from a list of measured and predicted phases of these elements, in the same method. Most of those were relaxed by a learned potential and then loosely by DFT, which in a few left the potential's cell as it was.", "In our tests the cohesive energies of 22 transition metals missed by 0.4 eV per atom on average, and a compound carries its elements' errors in proportion.", "The states at the Fermi level are averaged over about 0.1 eV.", "A label such as Pt1 counts that element's sites, in the structure's order.", "The formation energy is relative to hcp Hf, fcc Pt and hcp Zn.", "Our list of phases has no other structure of this formula, so none was compared."], "values": {"formation_energy_eV_per_atom": -0.919, "energy_above_hull_meV_per_atom": 0, "cohesive_energy_eV_per_atom": 6.36, "band_gap_eV": 0.0, "states_at_fermi_level_per_eV_per_atom": 0.53, "unenhanced_sommerfeld_coefficient_mJ_per_K2_per_mol_of_atoms": 1.25, "density_g_per_cm3": 19.28, "volume_Å3_per_atom": 15.64, "magnetic_order": "none", "formation_energy_with_spin_orbit_eV_per_atom": -0.891, "band_gap_with_spin_orbit_eV": 0.0, "states_at_fermi_level_with_spin_orbit_per_eV_per_atom": 0.56, "dimensions_of_bonding": 3, "is_polar": false, "nearest_neighbours_Å": {"Pt–Pt": 2.77, "Pt–Zn": 2.77, "Hf–Pt": 2.78}, "neighbours": {"Hf": "12 Pt (4 at 2.78, 4 at 2.82 and 4 at 2.86 Å) [cuboctahedron]", "Pt1": "8 Pt at 2.77 Å and 4 Zn at 2.81 Å [cuboctahedron]", "Pt2": "8 Pt (4 at 2.81 and 4 at 2.82 Å) and 4 Hf at 2.86 Å [cuboctahedron]", "Pt3": "4 Hf at 2.82 Å and 8 Pt at 2.82 Å [cuboctahedron]", "Pt4": "8 Pt (2 at 2.77, 4 at 2.81 and 2 at 2.82 Å), 2 Zn at 2.77 Å and 2 Hf at 2.78 Å [cuboctahedron]", "Zn": "12 Pt (8 at 2.77 and 4 at 2.81 Å) [cuboctahedron]"}, "shortest_distances_of_other_pairs_Å": {"Hf–Zn": 3.86, "Hf–Hf": 3.98, "Zn–Zn": 3.98}, "lowest_mixture_of_other_formulas": [{"formula": "Hf3Pt12Zn", "space_group": "P4/mmm", "share_of_atoms": 0.667, "formation_energy_eV_per_atom": -0.979, "structure_is_from": "Alexandria"}, {"formula": "HfPt6Zn", "space_group": "P4/mmm", "share_of_atoms": 0.333, "formation_energy_eV_per_atom": -0.798, "structure_is_from": "Alexandria"}], "energy_above_that_mixture_meV_per_atom": 0}, "structure": {"cell": {"a": 3.98, "c": 11.843}, "sites": [["Hf", "2g", 0, 0, 0.3263], ["Pt", "1c", 0.5, 0.5, 0], ["Pt", "2e", 0, 0.5, 0.5], ["Pt", "2h", 0.5, 0.5, 0.3313], ["Pt", "4i", 0, 0.5, 0.1625], ["Zn", "1a", 0, 0, 0]], "relaxed_in": "r²SCAN", "before_relaxation": {"source": "a calculated one from the Alexandria database", "space_group": "P4/mmm", "cell": {"a": 4.004, "c": 11.959}, "sites": [["Hf", "2g", 0, 0, 0.3266], ["Pt", "1c", 0.5, 0.5, 0], ["Pt", "2e", 0, 0.5, 0.5], ["Pt", "2h", 0.5, 0.5, 0.3316], ["Pt", "4i", 0, 0.5, 0.1634], ["Zn", "1a", 0, 0, 0]]}}, "notes_on_the_results": {"notes": ["The relaxed crystal is itself among the listed phases, one from Alexandria.", "No lower state came from starting with parallel or opposed spins."]}, "run_times": {"relaxation_and_ground_state": ["The learned potential PET-MAD, first guess at the structure, which DFT may not use (12 atoms): 12 s on 4 vCPUs (AMD EPYC).", "Our DFT code, r²SCAN single point, 10 runs (12 atoms): from 15 s (243 k-points, light settings) to 54 s (243 k-points, spin-polarised, light settings) on 4 vCPUs (Intel Xeon), summing to 5.3 min.", "Our DFT code, r²SCAN single point, 2 runs (spin-polarised, light settings): 18 s (12 atoms, 243 k-points) and 22 s (24 atoms, 98 k-points) on 16 vCPUs (Intel Xeon).", "Our DFT code, r²SCAN relaxation (12 atoms, 196 k-points, 5 steps): 11 s on 16 vCPUs (Intel Xeon).", "Our DFT code, r²SCAN single point with band energies (12 atoms, 256 k-points, bands at 126 k-points): 21 s on 16 vCPUs (Intel Xeon).", "Our DFT code, r²SCAN single point with density of states (12 atoms, 150 k-points, 1,200-point k-mesh for the density of states): 9 s on 16 vCPUs (Intel Xeon).", "Our DFT code, r²SCAN+SOC single point with density of states (12 atoms, 150 k-points, 1,200-point k-mesh for the density of states): 51 s on 16 vCPUs (Intel Xeon).", "Together these used 57 vCPU-minutes."]}}